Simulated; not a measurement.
{"formula": "LiPbMoF6", "space_group": "P-31c", "property": "effective masses", "method": {"name": "r²SCAN+U without spin–orbit coupling or phonons, as the bare bands' conductivity masses, averaged over each edge's carriers at 300 K", "program": "The DFT code and BoltzTraP2 26.3.1", "known_error": "We have no test on magnets, whose masses depend strongly on the functional and the U."}, "notes": ["A carrier's mass is the harmonic mean over directions.", "The distance to the next band is the least at one k-point, among the states within 0.1 eV of the edge.", "A density-of-states mass is that of one band with both spins which would hold as many carriers.", "Spin–orbit coupling on its heavy atoms can change the masses markedly.", "The moments are held in their order, which a real crystal may have lost at 300 K. Another order, even of nearly the same energy, can halve or double a heavy mass.", "These masses can depend strongly on the U, and with the same U two codes differed by a quarter in one of our tests. Real carriers in such a crystal may hop as small polarons, which are left out.", "Coordinates of k are in the reciprocal axes of the conventional cell.", "The remaining notes are on the crystal's structure and ground state.", "The gap in r²SCAN+U may be too narrow, but a U on Mo or W can also open a gap in a crystal that is really a metal.", "r²SCAN+U can choose the wrong magnetic order, or give one to a crystal that really has none."], "caution": "The crystal's structure or ground state is in some doubt; see the notes after the results.", "structure": {"cell": {"a": 5.371, "c": 10.602}, "sites": [["Li", "2c", "1/3", "2/3", 0.25], ["Pb", "2b", 0, 0, 0], ["Mo", "2d", "2/3", "1/3", 0.25], ["F", "12i", 0.0034, 0.3615, 0.1446]], "relaxed_in": "r²SCAN+U (U = 2.7 eV on Mo)", "starting_structure": "a calculated one from the Alexandria database"}, "values": {"electron_mass_mₑ": 1.1, "electron_masses_by_direction_mₑ": {"in the ab plane": 1.1, "along c": 0.98}, "electron_density_of_states_mass_mₑ": 1.6, "effective_density_of_conduction_states_at_300_K_per_cm3": 5.3e+19, "conduction_bottom_at": "M", "distance_to_the_next_conduction_band_of_its_spin_eV": 0.32, "distance_to_the_conduction_bottom_of_the_other_spin_eV": 0.22, "hole_mass_mₑ": 2.8, "hole_masses_by_direction_mₑ": {"in the ab plane": 3.7, "along c": 1.9}, "hole_density_of_states_mass_mₑ": 2.7, "effective_density_of_valence_states_at_300_K_per_cm3": 1.1e+20, "valence_top_at": "near k = (0.67, −0.33, 0.33)", "distance_to_the_next_valence_band_of_its_spin_eV": 0.12, "distance_to_the_valence_top_of_the_other_spin_eV": 1.78}, "ground_state": {"method": "r²SCAN+U", "program": "dft", "energy_above_hull_meV_per_atom": 1, "magnetic_order": "ferromagnetic", "kind_of_order_is_decided_in_this_method": false}, "notes_on_the_results": {"notes": ["The remaining notes are on the crystal's structure and ground state.", "The magnetic order is undecided, since the lowest states are too close to rank with confidence.", "The gap depends on the order: in r²SCAN+U and on the same k-points, another state, with opposed spins and no net moment, has a gap that is 0.27 eV wider."]}, "run_times": {"this_property": ["r²SCAN+U single point with band energies, 6 runs (18 atoms, 196 k-points, spin-polarised): from 11 s (bands at 35 k-points) to 59 s (bands at 320 k-points) on 16 vCPUs (Intel Xeon), summing to 3.0 min.", "BoltzTraP2, band interpolation and Boltzmann transport (18 atoms, 10 bands, 425 irreducible k-points): 5 s on 4 vCPUs (AMD EPYC).", "Together these used 48 vCPU-minutes."]}}